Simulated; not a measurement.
{"material": "amorphous SiO₂/largely crystalline HfO₂ with an oxide layer of 75% Ba and 25% Sc", "family": "dipole layers between amorphous silica and largely crystalline hafnia", "design": {"dopant": "Ba", "codopant": "Sc", "share": 25}, "added_cations_1e14_per_cm2": {"Ba": 5.44, "Sc": 1.81}, "method": "Learned potentials made this structure. NEP89 quenched the two films, and PET-MAD relaxed them, and then, with every mass set to 25 u, melted the middle of the stack at 5000 K, held it at 3200 K for 4.5 ps, cooled it to 1400 K in 9 ps and then to 100 K, and relaxed it. r²SCAN at 500 eV (PAW, Γ point, dipole correction) then relaxed it for up to 12 steps, towards 0.12 eV/Å. Atoms tagged 0 stayed where the potentials put them, and those tagged 2 moved as one body. The undoped stacks' and crystalline oxides' values were calculated beforehand in the DFT code, with the same PAW files. A threshold shift is the vacuum step of a blank, which is the same stack with a layer of HfO₂, less this stack's.", "check_against_measurements": "This method missed its check: for six elements, differences between mean shifts were 0.32 V off, where 0.25 was allowed and predicting no change gives 0.44. That supports a large change's direction, and not its size. The other quantities are unchecked. No measured shift was compared for Ba. Measured with Sc alone, in other stacks: −0.05 V for a whole film of its oxide, with fixed charge taken out (Adachi et al., ECS Transactions 11(4), 157, 2007).", "limits": "There is no silicon channel, gate metal or fixed charge, and the layer was put at the interface by hand. The potentials have no explicit long-range electrostatics. PET-MAD's energies favour large dipoles more than r²SCAN's do, so it probably exaggerates differences between layers. The slab's free faces can set its gap. The melt's height is fixed by an assumed volume for each oxide, which the added thickness mostly repeats.", "note": "This is one small glass. Its step scatters from glass to glass by 0.6 to 1.2 V, depending on the layer, so only the mean of many is a prediction. A state's shares are as the DFT code divides it among the atoms, and another division would give other shares.", "zero_of_the_shifts": "The blank only adds HfO₂ to HfO₂, which should shift nothing, yet its vacuum step lies 0.26 ± 0.05 V from that of the stack with no layer, for an unknown cause. So the zero of these shifts is unsure by about that much, and those from the blank were mostly more negative than the measured ones.", "threshold_shift_of_all_cells_V": {"mean": -1.13, "standard_error": 0.088, "cells": 126, "mean_from_the_stack_with_no_layer": -0.873}, "r2SCAN": {"vacuum_step_hafnia_less_silica_eV": -1.516, "slab_gap_eV": 4.36, "highest_filled_state_shares": {"Si": 0.0, "O": 0.95, "Hf": 0.05, "Sc": 0.0, "Ba": 0.0}, "lowest_empty_state_shares": {"Si": 0.0, "O": 0.39, "Hf": 0.61, "Sc": 0.0, "Ba": 0.0}, "threshold_shift_V": 0.043, "largest_force_left_eV_per_angstrom": 0.117, "dopants": {"Ba": {"effective_coordination_number": 6.54, "oxygen_bond_angstrom": 2.754, "share_of_its_oxygens_on_Si": 0.72, "share_of_its_oxygens_on_Hf": 0.34}, "Sc": {"effective_coordination_number": 4.12, "oxygen_bond_angstrom": 2.02, "share_of_its_oxygens_on_Si": 0.75, "share_of_its_oxygens_on_Hf": 0.25}}, "Si_O_Si_bridges": 40, "oxygens_on_one_Si": 16, "O_O_bonds": 0}, "structure_from_the_learned_potentials": {"cell_angstrom": [10.5, 10.5, 29.0], "elements": "Si Si O O O O O Si O O Si O O O Si O O O Si O O Si Si O O O O Si O O O O Si O Si O Si O Si O O O O O Si O Si Si Si O O Si Si O O O O O O Si O O O O O Si O Si Si O Si O O O O Hf O Hf Hf Hf O O O O O O Hf Hf Hf O O O Hf Hf Hf O O O O O Hf O O O O Hf Hf O O Hf O Hf O O O Hf Hf O O O Hf Hf O O Hf O Hf Hf O Hf O Hf O O O O O O O O O O O O O Sc Ba Ba Ba O O Ba O Ba O O Ba O O Sc O", "tags": "00011101010000001100100100011011000111101101111110000000010110110001011022212212211211211212211211212222111122221212121212111122212211111111222211111111111111111", "positions_angstrom": [[7.484, 8.54, 5.998], [7.099, 0.85, 5.986], [1.597, 6.34, 5.655], [5.629, 0.134, 11.759], [7.568, 7.41, 12.788], [8.208, 10.438, 11.275], [4.735, 9.194, 8.664], [0.142, 10.254, 13.127], [6.748, 2.186, 5.12], [1.515, 10.334, 13.93], [2.865, 2.581, 6.123], [6.34, 3.605, 7.23], [8.898, 7.745, 6.044], [1.711, 3.65, 5.686], [1.023, 4.974, 6.297], [5.766, 0.5, 6.886], [4.245, 6.552, 10.602], [9.97, 6.248, 12.81], [5.43, 6.338, 5.761], [4.28, 2.982, 5.483], [6.777, 2.254, 11.167], [6.027, 9.98, 8.136], [9.657, 0.68, 7.816], [9.902, 2.812, 11.299], [5.428, 6.012, 7.376], [2.886, 7.628, 7.612], [1.308, 4.886, 7.899], [4.859, 5.042, 10.387], [1.519, 6.253, 10.186], [9.919, 5.189, 6.105], [6.712, 0.356, 9.266], [2.546, 7.152, 12.453], [6.574, 5.019, 8.013], [10.076, 2.051, 8.611], [5.82, 3.424, 5.69], [1.581, 3.122, 9.924], [6.822, 0.685, 10.828], [5.093, 4.337, 11.816], [2.718, 7.189, 10.866], [6.456, 7.503, 5.332], [3.794, 1.926, 10.372], [9.975, 4.677, 9.586], [7.07, 8.876, 7.546], [9.633, 0.866, 13.783], [9.137, 7.565, 12.468], [6.346, 5.03, 9.623], [9.092, 2.158, 14.61], [2.896, 4.312, 15.675], [9.514, 9.739, 10.589], [3.097, 2.569, 7.722], [2.08, 8.963, 5.526], [1.762, 10.338, 6.357], [2.645, 7.499, 6.008], [8.332, 1.097, 7.006], [2.472, 10.2, 7.8], [7.482, 9.965, 5.186], [10.321, 6.966, 8.056], [2.628, 8.59, 10.031], [4.007, 6.961, 5.318], [0.533, 5.79, 8.99], [3.576, 4.4, 14.243], [2.395, 1.121, 5.602], [9.588, 10.051, 9.006], [3.826, 4.339, 9.388], [0.201, 0.15, 6.686], [9.241, 6.435, 6.935], [7.943, 5.784, 7.626], [10.455, 3.062, 9.838], [3.154, 8.936, 8.534], [9.412, 8.148, 10.927], [3.082, 2.894, 9.315], [5.884, 4.93, 5.034], [5.563, 4.196, 21.95], [5.565, 7.697, 21.943], [8.09, 0.703, 22.144], [8.163, 5.713, 18.313], [8.087, 7.701, 22.141], [4.306, 0.696, 23.527], [2.526, 2.404, 18.407], [9.556, 4.199, 23.539], [2.836, 7.693, 22.134], [3.367, 10.265, 16.482], [4.684, 8.923, 18.635], [0.316, 0.709, 21.946], [4.463, 6.172, 19.626], [1.332, 4.22, 18.085], [4.308, 4.194, 23.533], [5.585, 0.619, 19.634], [10.261, 4.023, 16.549], [5.596, 2.448, 23.907], [7.522, 2.27, 14.38], [0.312, 4.197, 21.956], [9.556, 7.7, 23.528], [2.516, 9.476, 18.068], [0.155, 4.493, 19.862], [3.157, 2.442, 23.962], [3.653, 0.904, 19.109], [9.498, 6.042, 19.698], [0.348, 9.451, 23.89], [6.636, 9.499, 20.324], [1.724, 9.447, 22.423], [0.314, 7.695, 21.945], [2.84, 0.7, 22.137], [3.157, 9.444, 23.948], [9.204, 0.125, 19.018], [0.36, 0.597, 19.913], [5.621, 4.287, 19.795], [6.185, 0.586, 17.742], [8.406, 5.954, 23.961], [9.56, 0.7, 23.531], [5.567, 0.707, 21.948], [1.72, 2.447, 22.436], [0.628, 9.284, 16.953], [5.596, 9.448, 23.895], [1.279, 2.482, 20.193], [6.972, 5.949, 22.432], [9.634, 0.028, 17.123], [8.088, 4.2, 22.153], [3.85, 3.725, 19.079], [3.158, 5.949, 23.959], [5.807, 7.676, 19.825], [6.975, 9.451, 22.431], [1.102, 0.982, 18.037], [1.712, 5.707, 20.237], [6.239, 9.116, 17.062], [6.379, 2.411, 20.201], [4.305, 7.694, 23.522], [1.72, 5.944, 22.435], [8.409, 9.45, 23.959], [2.863, 5.78, 18.541], [0.346, 5.951, 23.907], [6.972, 2.45, 22.438], [1.362, 4.881, 15.548], [4.418, 1.496, 13.945], [6.616, 4.434, 18.083], [3.722, 5.159, 16.763], [6.89, 5.902, 20.294], [6.995, 7.497, 18.135], [2.807, 2.703, 16.27], [1.613, 9.619, 20.074], [8.408, 2.449, 23.966], [5.596, 5.948, 23.899], [0.348, 2.446, 23.91], [2.836, 4.196, 22.15], [5.58, 8.534, 15.384], [4.878, 2.088, 12.024], [0.843, 7.475, 15.206], [1.294, 4.49, 12.601], [5.826, 2.742, 16.172], [9.882, 3.555, 14.446], [0.245, 10.333, 11.504], [8.004, 4.337, 11.952], [2.396, 7.514, 17.779], [4.924, 6.653, 13.555], [8.088, 9.616, 16.333], [9.799, 8.836, 13.43], [7.069, 9.919, 13.779], [9.51, 1.917, 16.228], [9.252, 5.691, 16.581], [2.928, 0.862, 14.965], [9.339, 3.81, 18.399]]}, "structure_after_r2SCAN": {"cell_angstrom": [10.5, 10.5, 29.0], "elements": "Si Si O O O O O Si O O Si O O O Si O O O Si O O Si Si O O O O Si O O O O Si O Si O Si O Si O O O O O Si O Si Si Si O O Si Si O O O O O O Si O O O O O Si O Si Si O Si O O O O Hf O Hf Hf Hf O O O O O O Hf Hf Hf O O O Hf Hf Hf O O O O O Hf O O O O Hf Hf O O Hf O Hf O O O Hf Hf O O O Hf Hf O O Hf O Hf Hf O Hf O Hf O O O O O O O O O O O O O Sc Ba Ba Ba O O Ba O Ba O O Ba O O Sc O", "tags": "00011101010000001100100100011011000111101101111110000000010110110001011022212212211211211212211211212222111122221212121212111122212211111111222211111111111111111", "positions_angstrom": [[7.484, 8.54, 5.998], [7.099, 0.85, 5.986], [1.597, 6.34, 5.655], [5.58, 0.163, 11.663], [7.492, 7.298, 12.684], [8.152, 10.399, 11.223], [4.735, 9.194, 8.664], [0.01, 10.209, 13.012], [6.748, 2.186, 5.12], [1.379, 10.274, 13.82], [2.865, 2.581, 6.123], [6.34, 3.605, 7.23], [8.898, 7.745, 6.044], [1.711, 3.65, 5.686], [1.023, 4.974, 6.297], [5.766, 0.5, 6.886], [4.222, 6.544, 10.63], [9.943, 6.239, 12.704], [5.43, 6.338, 5.761], [4.28, 2.982, 5.483], [6.769, 2.269, 11.108], [6.027, 9.98, 8.136], [9.657, 0.68, 7.816], [9.881, 2.785, 11.277], [5.428, 6.012, 7.376], [2.886, 7.628, 7.612], [1.308, 4.886, 7.899], [4.845, 5.043, 10.376], [1.512, 6.256, 10.178], [9.919, 5.189, 6.105], [6.721, 0.391, 9.219], [2.502, 7.158, 12.452], [6.574, 5.019, 8.013], [10.076, 2.051, 8.611], [5.82, 3.424, 5.69], [1.567, 3.125, 9.909], [6.8, 0.708, 10.776], [5.094, 4.335, 11.797], [2.698, 7.194, 10.866], [6.456, 7.503, 5.332], [3.773, 1.948, 10.372], [9.977, 4.673, 9.588], [7.07, 8.876, 7.546], [9.498, 0.818, 13.644], [9.052, 7.516, 12.366], [6.328, 5.043, 9.615], [8.883, 2.101, 14.424], [2.709, 4.185, 15.461], [9.435, 9.687, 10.512], [3.097, 2.569, 7.722], [2.08, 8.963, 5.526], [1.762, 10.338, 6.357], [2.645, 7.499, 6.008], [8.332, 1.097, 7.006], [2.472, 10.2, 7.8], [7.482, 9.965, 5.186], [10.321, 6.966, 8.056], [2.628, 8.592, 10.033], [4.007, 6.961, 5.318], [0.527, 5.789, 8.984], [3.401, 4.2, 14.031], [2.395, 1.121, 5.602], [9.542, 10.015, 8.945], [3.8, 4.357, 9.383], [0.201, 0.15, 6.686], [9.241, 6.435, 6.935], [7.943, 5.784, 7.626], [10.444, 3.054, 9.827], [3.154, 8.936, 8.534], [9.309, 8.097, 10.826], [3.071, 2.904, 9.307], [5.884, 4.93, 5.034], [5.279, 4.126, 21.71], [5.281, 7.627, 21.703], [7.806, 0.633, 21.904], [7.939, 5.675, 18.075], [7.803, 7.631, 21.901], [4.022, 0.626, 23.287], [2.275, 2.316, 18.202], [9.272, 4.129, 23.299], [2.552, 7.623, 21.894], [3.141, 10.158, 16.32], [4.428, 8.863, 18.464], [0.032, 0.639, 21.706], [4.228, 6.083, 19.395], [1.102, 4.145, 17.851], [4.024, 4.124, 23.293], [5.317, 0.541, 19.435], [10.025, 4.01, 16.304], [5.312, 2.378, 23.667], [7.316, 2.171, 14.164], [0.028, 4.127, 21.716], [9.272, 7.63, 23.288], [2.266, 9.375, 17.886], [-0.092, 4.433, 19.62], [2.873, 2.372, 23.722], [3.379, 0.822, 18.925], [9.274, 5.991, 19.454], [0.064, 9.381, 23.65], [6.387, 9.426, 20.095], [1.44, 9.377, 22.183], [0.03, 7.625, 21.705], [2.556, 0.63, 21.897], [2.873, 9.374, 23.708], [8.952, 0.075, 18.753], [0.09, 0.526, 19.676], [5.394, 4.219, 19.547], [5.891, 0.539, 17.549], [8.122, 5.885, 23.721], [9.276, 0.631, 23.291], [5.283, 0.637, 21.708], [1.436, 2.377, 22.196], [0.394, 9.15, 16.77], [5.312, 9.378, 23.655], [1.02, 2.408, 19.963], [6.688, 5.879, 22.192], [9.442, -0.053, 16.88], [7.804, 4.13, 21.913], [3.639, 3.64, 18.801], [2.874, 5.88, 23.719], [5.564, 7.597, 19.596], [6.691, 9.381, 22.191], [0.857, 0.893, 17.81], [1.47, 5.629, 19.993], [5.983, 9.068, 16.875], [6.133, 2.339, 19.974], [4.021, 7.624, 23.282], [1.436, 5.874, 22.195], [8.125, 9.38, 23.719], [2.638, 5.674, 18.309], [0.062, 5.881, 23.667], [6.688, 2.381, 22.198], [1.182, 4.764, 15.31], [4.348, 1.407, 13.88], [6.393, 4.383, 17.846], [3.528, 5.091, 16.507], [6.656, 5.832, 20.056], [6.743, 7.434, 17.901], [2.612, 2.601, 16.082], [1.337, 9.547, 19.855], [8.124, 2.379, 23.726], [5.312, 5.878, 23.659], [0.064, 2.376, 23.67], [2.552, 4.126, 21.91], [5.352, 8.459, 15.205], [4.873, 2.099, 12.011], [0.948, 7.464, 14.911], [1.21, 4.434, 12.463], [5.644, 2.632, 16.005], [9.607, 3.535, 14.243], [0.18, 10.274, 11.401], [7.975, 4.351, 11.924], [2.231, 7.413, 17.533], [4.844, 6.499, 13.526], [7.814, 9.613, 16.163], [9.673, 8.798, 13.322], [6.923, 9.795, 13.641], [9.302, 1.874, 16.032], [9.011, 5.667, 16.336], [2.804, 0.787, 14.813], [9.101, 3.762, 18.152]]}, "run_times": ["melt and quench of 2 cells with the learned potential PET-MAD, 64 runs (161 atoms): 2,143 to 4,355 s each on 4 vCPUs (AMD EPYC, Intel Xeon).", "r²SCAN relaxation, 127 runs (161 atoms): 105 to 1,159 s each on 16 vCPUs (AMD EPYC, Intel Xeon).", "HSE06 single point, 4 runs (161 atoms): 403 to 1,160 s each on 16 vCPUs (AMD EPYC, Intel Xeon)."]}